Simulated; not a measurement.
{"formula": "La2FeC2", "space_group": "C2/m", "property": "relaxed structure and formation energy", "method": {"name": "r²SCAN", "program": "dft", "known_error": "On magnetic metals in our tests, it missed measured formation enthalpies by 0.08 eV per atom and volumes by 2% on average. Its competing phases and elements may have used any of our builds. Put on one zero, their energies agreed within 0.13 meV per atom in nine of ten, but about one magnetic run in fifty ended in another state."}, "notes": ["A learned potential took the relaxation's first steps, and DFT finished it. No distortion of lower symmetry was looked for, except any that an order of spins or orbitals brings, so the crystal may be unstable against one.", "The hull is built from a list of measured and predicted phases of these elements, in the same method. Most of those were relaxed by a learned potential and then loosely by DFT, which in a few left the potential's cell as it was.", "In our tests the cohesive energies of 22 transition metals missed by 0.4 eV per atom on average, and a compound carries its elements' errors in proportion.", "The states at the Fermi level are averaged over about 0.1 eV.", "A label such as La1 counts that element's sites, in the structure's order.", "The formation energy is relative to double hcp La, ferromagnetic bcc Fe and graphite.", "Our list of phases has no other structure of this formula, so none was compared.", "r²SCAN puts the magnetic metals Cr, Fe and Co too low in energy beside many of their compounds, so one that has been made can seem unstable, most of all where that element is among its competing phases. In our tests, the formation energies of CoSb, Co₂P, Zr₂Co, HfCo₂, FeGe, FeSi and Cr₃Si lay about 0.1 to 0.2 eV per atom above measured ones, but those of Pt's alloys with Cr or Fe (CrPt₃, FePt, FePt₃ and Fe₃Pt) lay about as far below.", "r²SCAN can give a metal moments that are too large, or that the real one lacks, and can choose the wrong order."], "values": {"formation_energy_eV_per_atom": -0.169, "energy_above_hull_meV_per_atom": 64, "cohesive_energy_eV_per_atom": 5.72, "band_gap_eV": 0.0, "states_at_fermi_level_per_eV_per_atom": 0.35, "unenhanced_sommerfeld_coefficient_mJ_per_K2_per_mol_of_atoms": 0.83, "density_g_per_cm3": 6.52, "volume_Å3_per_atom": 18.23, "magnetic_order": "antiferromagnetic", "kind_of_order_is_decided_in_this_method": true, "net_moment_μB_per_formula_unit": 0.0, "dimensions_of_bonding": 3, "is_polar": false, "nearest_neighbours_Å": {"Fe–C": 1.87, "La–C": 2.51}, "neighbours": {"La1": "4 C (1 at 2.51, 1 at 2.58 and 2 at 2.78 Å), 5 Fe (2 at 3.41, 1 at 3.42 and 2 at 3.60 Å) and 8 La at 3.51 to 3.81 Å", "La2": "5 C at 2.57 to 2.95 Å, 3 Fe (1 at 3.11 and 2 at 3.29 Å) and 9 La at 3.51 to 3.86 Å", "Fe": "3 C (1 at 1.87, 1 at 1.89 and 1 at 1.91 Å), 1 Fe at 2.44 Å and 6 La at 3.11 to 3.42 Å", "C1": "1 Fe at 1.89 Å and 5 La at 2.51 to 2.74 Å", "C2": "2 Fe at 1.87 and 1.91 Å (81° apart) and 4 La (1 at 2.57, 2 at 2.78 and 1 at 2.95 Å)"}, "lowest_mixture_of_other_formulas": [{"formula": "La7Fe4C9", "space_group": "C2/m", "share_of_atoms": 0.727, "formation_energy_eV_per_atom": -0.253, "structure_is_by_analogy": true}, {"formula": "La2C", "space_group": "R-3m", "share_of_atoms": 0.218, "formation_energy_eV_per_atom": -0.223, "structure_is_by_analogy": true}, {"formula": "Fe", "share_of_atoms": 0.054}], "energy_above_that_mixture_meV_per_atom": 64}, "structure": {"cell": {"a": 11.369, "b": 5.478, "c": 7.026, "beta": 123.56}, "sites": [["La", "4i", 0.0472, 0, 0.2918], ["La", "4i", 0.3105, 0, 0.879], ["Fe", "4i", 0.3716, 0, 0.3692], ["C", "4i", 0.1843, 0, 0.1081], ["C", "4i", 0.4896, 0, 0.6951]], "relaxed_in": "r²SCAN", "before_relaxation": {"source": "a calculated one from the Alexandria database", "space_group": "C2/m", "cell": {"a": 11.375, "b": 5.427, "c": 6.991, "beta": 123.81}, "sites": [["La", "4i", 0.0476, 0, 0.2949], ["La", "4i", 0.3095, 0, 0.8751], ["Fe", "4i", 0.3722, 0, 0.3679], ["C", "4i", 0.1863, 0, 0.1107], ["C", "4i", 0.489, 0, 0.6914]]}}, "notes_on_the_results": {"notes": ["Through its 4 C, La1 shares edges with 5 La, and corners with 4 La (La–C–La 85 to 175°) and 6 Fe. Through its 5 C, La2 shares edges with 7 La and 1 Fe, and corners with 4 La (La–C–La 85 to 177°) and 5 Fe. Through its 3 C, Fe shares edges with 1 La and 1 Fe, and corners with 11 La."]}, "run_times": {"relaxation_and_ground_state": ["The learned potential PET-OMat, first guess at the structure, which DFT may not use (10 atoms): 7 s on 4 vCPUs (AMD EPYC).", "r²SCAN single point, 2 runs (10 atoms): 15 s (192 k-points, light settings) and 23 s (60 k-points, spin-polarised) on 4 vCPUs (Intel Xeon).", "r²SCAN single point, 24 runs (spin-polarised): from 9 s (10 atoms, 196 k-points, light settings) to 68 s (20 atoms, 288 k-points) on 16 vCPUs (Intel Xeon), summing to 8.6 min.", "r²SCAN relaxation, 4 runs: from 20 s (10 atoms, 240 k-points, 7 steps) to 61 s (10 atoms, 240 k-points, spin-polarised, 11 steps) on 16 vCPUs (Intel Xeon), summing to 3.2 min.", "r²SCAN single point with band energies (20 atoms, 288 k-points, bands at 198 k-points, spin-polarised): 2.0 min on 16 vCPUs (Intel Xeon).", "Together these used 3.7 vCPU-hours."]}}